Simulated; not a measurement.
{"formula": "Sc3RhC4", "space_group": "C2/m", "property": "surface energy and work function", "of": {"face": "(0 0 1)", "terminations": ["2 C, with 2 Sc at 0.44 Å, 2 C at 0.89 Å and Rh at 1.68 Å beneath it as cut", "Rh, with Sc at 0.17 Å beneath it as cut"]}, "method": {"name": "r²SCAN on a slab", "program": "dft", "known_error": "In our r²SCAN tests, work functions were 0.2 eV too low on average and up to 0.7 (37 faces of 16 crystals), and five elements' mean surface energies within 21% of measurement; compounds' are untested."}, "notes": ["The surface stress is rough: in our test on one face of a metal, it went from 0.8 to 1.9 N/m with the mesh and the thickness.", "The cut breaks 23.3 Sc–C (2.38 to 2.46 Å), 20.4 Sc–Sc (3.17 to 3.40 Å), 11.6 Sc–Rh (2.80 Å), 5.8 Rh–C (2.19 Å) and 2.9 Rh–Rh (3.11 Å) bonds per nm², for the two new faces together.", "The slab's two sides differ, so its energy and stress are their means, and any pair of numbers is in the order of the terminations.", "The slab is bare and stoichiometric. A learned potential (PET-OMat) chose its cut and starting positions, from which r²SCAN relaxed it, with its middle held. A reconstruction may have been missed, and no other thickness was tried."], "structure": {"cell": {"a": 5.606, "b": 12.25, "c": 5.605, "beta": 105.58}, "sites": [["Sc", "4g", 0, 0.1886, 0], ["Sc", "4h", 0, 0.3103, 0.5], ["Sc", "4i", 0.2399, 0, 0.7605], ["Rh", "4i", 0.2705, 0, 0.2708], ["C", "8j", 0.0785, 0.1286, 0.418], ["C", "8j", 0.0817, 0.3708, 0.9216]], "relaxed_in": "r²SCAN", "starting_structure": "a measured one from the Crystallography Open Database", "slab": {"atoms": 32, "thickness_A": 10.8, "surface_cell": {"a": 5.61, "b": 6.74, "gamma": 65.4}}}, "values": {"mean_surface_energy_J_per_m2": 1.86, "work_function_eV": [2.84, 3.67], "mean_tensile_surface_stress_averaged_over_directions_N_per_m": 0.0, "outer_atoms_move_out_from_slab_middle_A": [{"C": -0.4}, {"Rh": -0.37}]}, "ground_state": {"method": "r²SCAN", "program": "dft", "energy_above_hull_meV_per_atom": 0, "magnetic_order": "none"}, "notes_on_the_results": {"notes": ["Another cut of this face gives 1.76 J/m², as the mean of its two sides."]}, "run_times": {"this_property": ["The learned potential PET-OMat, first guess at the structure, which DFT may not use (16 atoms): 8 s on 4 vCPUs (Intel Xeon).", "The learned potential PET-OMat, screening and relaxations of candidate slabs, 3 runs (at most 112 atoms): from 54 s (1 face) to 8.3 min (15 faces) on 16 vCPUs (AMD EPYC), summing to 10 min.", "r²SCAN relaxation in a fixed cell, 2 runs (cell with vacuum): 56 s (48 atoms, 42 k-points, 7 steps) and 63 s (32 atoms, 49 k-points, 6 steps) on 16 vCPUs.", "r²SCAN relaxation in a fixed cell, 2 runs (cell with vacuum): 5 s (32 atoms, 49 k-points, 6 steps) and 6 s (48 atoms, 42 k-points, 8 steps) on one H100 GPU.", "r²SCAN relaxation in a fixed cell (32 atoms, 49 k-points, cell with vacuum, 8 steps): 2.7 min on 4 vCPUs (Intel Xeon 6975P-C).", "r²SCAN single point, 3 runs (cell with vacuum): from 62 s to 94 s (both of those: 48 atoms, 90 k-points) on 16 vCPUs, summing to 3.8 min.", "r²SCAN single point, 4 runs: from 1.7 min (16 atoms, 1,100 k-points) to 4.2 min (32 atoms, 100 k-points, cell with vacuum) on 4 vCPUs, summing to 12 min.", "r²SCAN single point (16 atoms, 1,300 k-points): 3 s on one H100 GPU.", "Together these used 5.3 vCPU-hours and 14 s of an H100.", "These runs were for 5 cuts of its faces together."]}}